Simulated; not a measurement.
{"formula": "YbB6", "space_group": "Pm-3m", "property": "relaxed structure and ground state", "method": {"name": "MS2", "program": "VASP 6.6.1", "in_general": "The crystal is relaxed with density functional theory in VASP, a plane-wave PAW code, using MS2, a meta-GGA functional, with spin. DFT starts from a learned potential's guess (PET-MAD or PET-OMat) where that lies near the starting structure, and from the starting structure too where the guess goes far. A few collinear magnetic orders are tried wherever a moment survives, and the relaxation keeps the starting symmetry unless such an order lowers it. All this is at 0 K, for perfectly ordered crystals, without zero-point energy, spin–orbit coupling, a Hubbard U or long-range dispersion forces. VASP gives the energies, forces and stresses, and our own optimiser moves the atoms and the cell, with the stress corrected for the finite cutoff. In our tests, runs on one structure settled in states up to 0.17 eV per atom apart, and volumes were up to 8% too small.", "caveats": ["In our tests on magnetic metals, MS2's runs in VASP on one structure settled in states up to 0.17 eV per atom apart."]}, "notes": ["Yb's 4f electrons are in the valence. Functionals often place such levels poorly, and we haven't tested MS2 on them."], "caution": "Some of these results are doubtful; see the notes after them.", "structure": {"cell": {"a": 4.094}, "sites": [["Yb", "1a", 0, 0, 0], ["B", "6f", 0.2001, 0.5, 0.5]], "relaxed_in": "MS2", "starting_structure": "a calculated one from the Materials Project", "before_relaxation": {"space_group": "Pm-3m", "cell": {"a": 4.128}, "sites": [["Yb", "1a", 0, 0, 0], ["B", "6f", 0.2014, 0.5, 0.5]]}}, "values": {"volume_Å3_per_atom": 9.8, "density_g_per_cm3": 5.76, "formation_energy_eV_per_atom": -0.41, "band_gap_eV": 0.0, "magnetic_order": "ferromagnetic", "net_spin_moment_μB_per_formula_unit": 0.2, "largest_atomic_spin_moment_μB": 0.19}, "notes_on_the_results": {"notes": ["Relaxed YbB₆: space group Pm-3m, 7 atoms in the primitive cell, 9.80 Å³ per atom, 5.76 g/cm³", "Neighbours: Yb has 24 B at 3.01 Å. B has 5 B (1 at 1.64 and 4 at 1.74 Å) and 4 Yb at 3.01 Å.", "Formation energy: −0.410 eV per atom, from fcc Yb (space group Fm-3m) and α-rhombohedral B (space group R-3m).", "Magnetism: undecided, since the lowest states are too close to rank with confidence. The results here are for one of them, which is ferromagnetic, with a net moment of 0.20 μB per formula unit (μ₀M = 0.033 T). The moments within atomic spheres, whose radii are about 0.4 of each atom's shortest bond and so grow with it, are Yb 0.19 μB. DFT often gives a metal weak moments that the real one lacks, so these may not be real.", "This is the lowest state found from five collinear starts. On the structure relaxed from parallel spins, rougher runs with fewer k-points give the states these energies in meV per Yb, by the share of Yb–Yb pairs that are opposed: all at 4.09 Å, −0.1; parallel, 0; no moments, +0.4; 1/3 at 4.09 Å, +2.2. With each relaxed and with the full k-points, none of them lies lower.", "Band gap (MS2): none, so it is a metal. The density of states at the Fermi level, averaged over about 0.1 eV, is 0.40 per eV per atom. Its spin polarisation is 87%, in favour of the minority spin."]}, "run_times": {"this_calculation": ["VASP, MS2 single point, 12 runs: from 60 s (7 atoms, 500 k-points, light settings) to 2.3 h (14 atoms, 250 k-points, spin-polarised, light settings) on 4 vCPUs (AMD EPYC), summing to 5.2 h.", "The learned potential PET-OMat, finite-difference Hessian to precondition DFT's relaxation (7 atoms): 10 s on 4 vCPUs (AMD EPYC).", "VASP, MS2 relaxation (7 atoms, 7×7×7 k-mesh, spin-polarised, 4 steps): 24 min on 4 vCPUs (AMD EPYC).", "VASP, MS2 single point with band energies (7 atoms, 686 k-points, bands at 78 k-points, spin-polarised): 9.3 min on 4 vCPUs (AMD EPYC).", "Together these used 23 vCPU-hours."]}}